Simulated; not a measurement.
{"formula": "Ba(N3)2", "space_group": "P2_1/m", "property": "permittivity and refractive index", "units": {}, "notes": ["The starting structure is a measured one from the Crystallography Open Database, with 14 atoms in the primitive cell.", "A method without structure_from relaxed the crystal itself. Its time sums all of its runs on this crystal, with any search of magnetic orders. A method with structure_from starts from that ground state, whose runs its time leaves out, and so does one with relaxed_again_from, which then relaxes the crystal by its own method. Runs on elements and free atoms, which many crystals share, are mostly left out too. Machines differ, so like runs' times can differ severalfold. K-points are counted before symmetry."], "notes_on_several_methods": [{"methods": ["B3LYP", "HSE06", "HSE06+D3", "HSEsol", "PBE0", "r²SCAN0", "r²SCANh"], "note": "The force constants come from a coarser k-mesh than usual, and are corrected by the change that r²SCAN shows between the two."}], "caution": "Some of these results are doubtful; see the notes after them.", "calculated": {"the local density approximation": [{"method": "LDA", "program": "our DFT code", "structure_from": "LDA", "calculation": "the dielectric response", "qualified_as": {"refractive index": "of the electrons alone, at long wavelengths", "birefringence": "of the electrons alone, at long wavelengths; in size"}, "values": {"static permittivity": 6.81, "electronic permittivity": 3.31, "refractive index": 1.82, "birefringence": 0.347}, "details": {"static permittivity": "a mean over directions, with 7.84 along a, 5.23 across it in the plane of a and b, and 7.37 normal to that of the calculated P2_1/m cell", "electronic permittivity": "a mean over directions, with 3.76 along a, 2.61 across it in the plane of a and b, and 3.55 normal to that of the calculated P2_1/m cell", "refractive index": "a mean over directions, with 1.94 along a, 1.62 across it in the plane of a and b, and 1.88 normal to that of the calculated P2_1/m cell"}, "vCPU_hours": 0.31, "longest_run": "Our DFT code, LDA DFPT Γ-point phonons, permittivity and Born charges with their ground state (14 atoms, 48 k-points, 192-point k-mesh for the field's response in a reduced basis): 69 s on 16 vCPUs (AMD EPYC)"}], "GGAs": [{"method": "BLYP", "program": "our DFT code", "structure_from": "BLYP", "calculation": "the dielectric response", "qualified_as": {"refractive index": "of the electrons alone, at long wavelengths", "birefringence": "of the electrons alone, at long wavelengths; in size"}, "values": {"static permittivity": 8.27, "electronic permittivity": 2.88, "refractive index": 1.7, "birefringence": 0.312}, "details": {"static permittivity": "a mean over directions, with 9.42 along a, 6.33 across it in the plane of a and b, and 9.05 normal to that of the calculated P2_1/m cell", "electronic permittivity": "a mean over directions, with 3.24 along a, 2.32 across it in the plane of a and b, and 3.07 normal to that of the calculated P2_1/m cell", "refractive index": "a mean over directions, with 1.8 along a, 1.52 across it in the plane of a and b, and 1.75 normal to that of the calculated P2_1/m cell"}, "vCPU_hours": 0.3, "longest_run": "Our DFT code, BLYP DFPT Γ-point phonons, permittivity and Born charges with their ground state (14 atoms, 50 k-points, 72-point k-mesh for the field's response in a reduced basis): 67 s on 16 vCPUs (AMD EPYC)"}, {"method": "PBE", "program": "our DFT code", "structure_from": "PBE", "calculation": "the dielectric response", "qualified_as": {"refractive index": "of the electrons alone, at long wavelengths", "birefringence": "of the electrons alone, at long wavelengths; in size"}, "values": {"static permittivity": 8.07, "electronic permittivity": 2.99, "refractive index": 1.73, "birefringence": 0.326}, "details": {"static permittivity": "a mean over directions, with 9.26 along a, 6.15 across it in the plane of a and b, and 8.79 normal to that of the calculated P2_1/m cell", "electronic permittivity": "a mean over directions, with 3.38 along a, 2.39 across it in the plane of a and b, and 3.2 normal to that of the calculated P2_1/m cell", "refractive index": "a mean over directions, with 1.84 along a, 1.55 across it in the plane of a and b, and 1.79 normal to that of the calculated P2_1/m cell"}, "vCPU_hours": 1.1, "longest_run": "Our DFT code, PBE DFPT Γ-point phonons, permittivity and Born charges with their ground state (14 atoms, 50 k-points, 72-point k-mesh for the field's response in a reduced basis): 4.2 min on 16 vCPUs (Intel Xeon)"}, {"method": "PBEsol", "program": "our DFT code", "structure_from": "PBEsol", "calculation": "the dielectric response", "qualified_as": {"refractive index": "of the electrons alone, at long wavelengths", "birefringence": "of the electrons alone, at long wavelengths; in size"}, "values": {"static permittivity": 7.39, "electronic permittivity": 3.17, "refractive index": 1.78, "birefringence": 0.342}, "details": {"static permittivity": "a mean over directions, with 8.52 along a, 5.66 across it in the plane of a and b, and 8 normal to that of the calculated P2_1/m cell", "electronic permittivity": "a mean over directions, with 3.6 along a, 2.51 across it in the plane of a and b, and 3.4 normal to that of the calculated P2_1/m cell", "refractive index": "a mean over directions, with 1.9 along a, 1.59 across it in the plane of a and b, and 1.84 normal to that of the calculated P2_1/m cell"}, "vCPU_hours": 0.45, "longest_run": "Our DFT code, PBEsol DFPT Γ-point phonons, permittivity and Born charges with their ground state (14 atoms, 48 k-points, 192-point k-mesh for the field's response in a reduced basis): 1.7 min on 16 vCPUs (Intel Xeon)"}, {"method": "revPBE", "program": "our DFT code", "structure_from": "revPBE", "calculation": "the dielectric response", "qualified_as": {"refractive index": "of the electrons alone, at long wavelengths", "birefringence": "of the electrons alone, at long wavelengths; in size"}, "values": {"static permittivity": 9.67, "electronic permittivity": 2.85, "refractive index": 1.69, "birefringence": 0.311}, "details": {"static permittivity": "a mean over directions, with 11.3 along a, 7.15 across it in the plane of a and b, and 10.6 normal to that of the calculated P2_1/m cell", "electronic permittivity": "a mean over directions, with 3.22 along a, 2.3 across it in the plane of a and b, and 3.03 normal to that of the calculated P2_1/m cell", "refractive index": "a mean over directions, with 1.79 along a, 1.52 across it in the plane of a and b, and 1.74 normal to that of the calculated P2_1/m cell"}, "vCPU_hours": 0.59, "longest_run": "Our DFT code, revPBE DFPT Γ-point phonons, permittivity and Born charges with their ground state (14 atoms, 50 k-points, 72-point k-mesh for the field's response in a reduced basis): 2.2 min on 16 vCPUs (Intel Xeon)"}, {"method": "RPBE", "program": "our DFT code", "structure_from": "RPBE", "calculation": "the dielectric response", "qualified_as": {"refractive index": "of the electrons alone, at long wavelengths", "birefringence": "of the electrons alone, at long wavelengths; in size"}, "values": {"static permittivity": 10.2, "electronic permittivity": 2.81, "refractive index": 1.68, "birefringence": 0.305}, "details": {"static permittivity": "a mean over directions, with 11.9 along a, 7.45 across it in the plane of a and b, and 11.2 normal to that of the calculated P2_1/m cell", "electronic permittivity": "a mean over directions, with 3.18 along a, 2.28 across it in the plane of a and b, and 2.97 normal to that of the calculated P2_1/m cell", "refractive index": "a mean over directions, with 1.78 along a, 1.51 across it in the plane of a and b, and 1.72 normal to that of the calculated P2_1/m cell"}, "vCPU_hours": 0.42, "longest_run": "Our DFT code, RPBE DFPT Γ-point phonons, permittivity and Born charges with their ground state (14 atoms, 50 k-points, 72-point k-mesh for the field's response in a reduced basis): 94 s on 16 vCPUs (Intel Xeon)"}], "GGAs with dispersion forces": [{"method": "PBE+D3", "program": "our DFT code", "structure_from": "PBE+D3", "calculation": "the dielectric response", "qualified_as": {"refractive index": "of the electrons alone, at long wavelengths", "birefringence": "of the electrons alone, at long wavelengths; in size"}, "values": {"static permittivity": 7.52, "electronic permittivity": 3.05, "refractive index": 1.75, "birefringence": 0.331}, "details": {"static permittivity": "a mean over directions, with 8.66 along a, 5.7 across it in the plane of a and b, and 8.2 normal to that of the calculated P2_1/m cell", "electronic permittivity": "a mean over directions, with 3.46 along a, 2.43 across it in the plane of a and b, and 3.27 normal to that of the calculated P2_1/m cell", "refractive index": "a mean over directions, with 1.86 along a, 1.56 across it in the plane of a and b, and 1.81 normal to that of the calculated P2_1/m cell"}, "vCPU_hours": 0.95, "longest_run": "Our DFT code, PBE+D3 DFPT Γ-point phonons, permittivity and Born charges with their ground state (14 atoms, 48 k-points, 192-point k-mesh for the field's response in a reduced basis): 3.5 min on 16 vCPUs (AMD EPYC)"}, {"method": "revPBE+D3", "program": "our DFT code", "structure_from": "revPBE+D3", "calculation": "the dielectric response", "qualified_as": {"refractive index": "of the electrons alone, at long wavelengths", "birefringence": "of the electrons alone, at long wavelengths; in size"}, "values": {"static permittivity": 7.97, "electronic permittivity": 2.97, "refractive index": 1.72, "birefringence": 0.325}, "details": {"static permittivity": "a mean over directions, with 9.3 along a, 5.96 across it in the plane of a and b, and 8.65 normal to that of the calculated P2_1/m cell", "electronic permittivity": "a mean over directions, with 3.36 along a, 2.37 across it in the plane of a and b, and 3.18 normal to that of the calculated P2_1/m cell", "refractive index": "a mean over directions, with 1.83 along a, 1.54 across it in the plane of a and b, and 1.78 normal to that of the calculated P2_1/m cell"}, "vCPU_hours": 0.2, "longest_run": "Our DFT code, revPBE+D3 DFPT Γ-point phonons, permittivity and Born charges with their ground state (14 atoms, 48 k-points): 44 s on 16 vCPUs (AMD EPYC)"}], "meta-GGAs": [{"method": "r²SCAN", "program": "our DFT code", "structure_from": "r²SCAN", "calculation": "the dielectric response", "qualified_as": {"refractive index": "of the electrons alone, at long wavelengths", "birefringence": "of the electrons alone, at long wavelengths; in size"}, "values": {"static permittivity": 6.93, "electronic permittivity": 2.93, "refractive index": 1.71, "birefringence": 0.311}, "details": {"static permittivity": "a mean over directions, with 7.89 along a, 5.31 across it in the plane of a and b, and 7.6 normal to that of the calculated P2_1/m cell", "electronic permittivity": "a mean over directions, with 3.31 along a, 2.35 across it in the plane of a and b, and 3.13 normal to that of the calculated P2_1/m cell", "refractive index": "a mean over directions, with 1.82 along a, 1.53 across it in the plane of a and b, and 1.77 normal to that of the calculated P2_1/m cell"}, "vCPU_hours": 0.55, "longest_run": "Our DFT code, r²SCAN DFPT Γ-point phonons, permittivity and Born charges with their ground state (14 atoms, 48 k-points): 2.1 min on 16 vCPUs (AMD EPYC)"}, {"method": "r²SCAN", "program": "VASP 6.6.1", "structure_from": "r²SCAN", "calculation": "the dielectric response", "qualified_as": {"refractive index": "of the electrons alone, at long wavelengths", "birefringence": "of the electrons alone, at long wavelengths; in size"}, "notes": ["VASP calculated the response to a field from finite fields, and the vibrations at Γ from displacements in r²SCAN, for the crystal as our DFT code relaxed it."], "values": {"static permittivity": 6.9, "electronic permittivity": 2.93, "refractive index": 1.71, "birefringence": 0.309}, "details": {"static permittivity": "a mean over directions, with 7.84 along a, 5.3 across it in the plane of a and b, and 7.56 normal to that of the calculated P2_1/m cell", "electronic permittivity": "a mean over directions, with 3.3 along a, 2.35 across it in the plane of a and b, and 3.13 normal to that of the calculated P2_1/m cell", "refractive index": "a mean over directions, with 1.82 along a, 1.53 across it in the plane of a and b, and 1.77 normal to that of the calculated P2_1/m cell"}}, {"method": "r²SCAN", "program": "our DFT code", "structure_from": "r²SCAN+rVV10", "calculation": "the dielectric response", "qualified_as": {"refractive index": "of the electrons alone, at long wavelengths", "birefringence": "of the electrons alone, at long wavelengths; in size"}, "values": {"electronic permittivity": 2.98, "refractive index": 1.73, "birefringence": 0.315}, "details": {"electronic permittivity": "a mean over directions, with 3.37 along a, 2.38 across it in the plane of a and b, and 3.19 normal to that of the calculated P2_1/m cell", "refractive index": "a mean over directions, with 1.84 along a, 1.54 across it in the plane of a and b, and 1.79 normal to that of the calculated P2_1/m cell"}, "vCPU_hours": 2.1, "longest_run": "Our DFT code, r²SCAN+rVV10 finite-difference Γ-point phonons with their ground state (14 atoms, 48 k-points): 7.2 min on 16 vCPUs (Intel Xeon)", "time_is_shared_with": ["r²SCAN+rVV10"]}, {"method": "r²SCAN", "program": "our DFT code", "structure_from": "r²SCAN+D4", "calculation": "the dielectric response", "qualified_as": {"refractive index": "of the electrons alone, at long wavelengths", "birefringence": "of the electrons alone, at long wavelengths; in size"}, "values": {"electronic permittivity": 2.95, "refractive index": 1.72, "birefringence": 0.313}, "details": {"electronic permittivity": "a mean over directions, with 3.34 along a, 2.36 across it in the plane of a and b, and 3.16 normal to that of the calculated P2_1/m cell", "refractive index": "a mean over directions, with 1.83 along a, 1.54 across it in the plane of a and b, and 1.78 normal to that of the calculated P2_1/m cell"}, "vCPU_hours": 1.1, "longest_run": "Our DFT code, r²SCAN+D4 finite-difference Γ-point phonons with their ground state (14 atoms, 48 k-points): 2.9 min on 16 vCPUs (Intel Xeon)", "time_is_shared_with": ["r²SCAN+D4"]}, {"method": "r²SCAN+D3", "program": "our DFT code", "structure_from": "r²SCAN+D3", "calculation": "the dielectric response", "qualified_as": {"refractive index": "of the electrons alone, at long wavelengths", "birefringence": "of the electrons alone, at long wavelengths; in size"}, "values": {"static permittivity": 6.79, "electronic permittivity": 2.96, "refractive index": 1.72, "birefringence": 0.313}, "details": {"static permittivity": "a mean over directions, with 7.76 along a, 5.17 across it in the plane of a and b, and 7.44 normal to that of the calculated P2_1/m cell", "electronic permittivity": "a mean over directions, with 3.34 along a, 2.37 across it in the plane of a and b, and 3.16 normal to that of the calculated P2_1/m cell", "refractive index": "a mean over directions, with 1.83 along a, 1.54 across it in the plane of a and b, and 1.78 normal to that of the calculated P2_1/m cell"}, "vCPU_hours": 1.0, "longest_run": "Our DFT code, r²SCAN+D3 DFPT Γ-point phonons, permittivity and Born charges with their ground state (14 atoms, 48 k-points): 3.9 min on 16 vCPUs (Intel Xeon)"}, {"method": "r²SCAN+D4", "program": "our DFT code", "structure_from": "r²SCAN+D4", "calculation": "the dielectric response", "values": {"static permittivity": 6.82}, "details": {"static permittivity": "a mean over directions, with 7.79 along a, 5.21 across it in the plane of a and b, and 7.47 normal to that of the calculated P2_1/m cell"}, "vCPU_hours": 1.1, "longest_run": "Our DFT code, r²SCAN+D4 finite-difference Γ-point phonons with their ground state (14 atoms, 48 k-points): 2.9 min on 16 vCPUs (Intel Xeon)", "time_is_shared_with": ["r²SCAN"]}, {"method": "r²SCAN+rVV10", "program": "our DFT code", "structure_from": "r²SCAN+rVV10", "calculation": "the dielectric response", "values": {"static permittivity": 6.66}, "details": {"static permittivity": "a mean over directions, with 7.62 along a, 5.07 across it in the plane of a and b, and 7.29 normal to that of the calculated P2_1/m cell"}, "vCPU_hours": 2.1, "longest_run": "Our DFT code, r²SCAN+rVV10 finite-difference Γ-point phonons with their ground state (14 atoms, 48 k-points): 7.2 min on 16 vCPUs (Intel Xeon)", "time_is_shared_with": ["r²SCAN"]}], "hybrid functionals": [{"method": "B3LYP", "program": "our DFT code", "structure_from": "B3LYP", "calculation": "the dielectric response", "qualified_as": {"refractive index": "of the electrons alone, at long wavelengths", "birefringence": "of the electrons alone, at long wavelengths; in size"}, "values": {"static permittivity": 7.58, "electronic permittivity": 2.75, "refractive index": 1.66, "birefringence": 0.294}, "details": {"static permittivity": "a mean over directions, with 8.61 along a, 5.78 across it in the plane of a and b, and 8.35 normal to that of the calculated P2_1/m cell", "electronic permittivity": "a mean over directions, with 3.09 along a, 2.22 across it in the plane of a and b, and 2.93 normal to that of the calculated P2_1/m cell", "refractive index": "a mean over directions, with 1.76 along a, 1.49 across it in the plane of a and b, and 1.71 normal to that of the calculated P2_1/m cell"}, "vCPU_hours": 4.7, "longest_run": "Our DFT code, B3LYP DFPT Γ-point phonons with their ground state (14 atoms, 18 k-points): 12 min on 16 vCPUs (AMD EPYC)"}, {"method": "HSE06", "program": "our DFT code", "structure_from": "HSE06", "calculation": "the dielectric response", "qualified_as": {"refractive index": "of the electrons alone, at long wavelengths", "birefringence": "of the electrons alone, at long wavelengths; in size"}, "caution": "Some of these results are doubtful; see the notes after them.", "values": {"static permittivity": 7.6, "electronic permittivity": 2.84, "refractive index": 1.68, "birefringence": 0.307}, "details": {"static permittivity": "a mean over directions, with 8.72 along a, 5.73 across it in the plane of a and b, and 8.35 normal to that of the calculated P2_1/m cell", "electronic permittivity": "a mean over directions, with 3.2 along a, 2.28 across it in the plane of a and b, and 3.03 normal to that of the calculated P2_1/m cell", "refractive index": "a mean over directions, with 1.79 along a, 1.51 across it in the plane of a and b, and 1.74 normal to that of the calculated P2_1/m cell"}, "vCPU_hours": 4.4, "longest_run": "Our DFT code, HSE06 DFPT Γ-point phonons with their ground state (14 atoms, 18 k-points): 10 min on 16 vCPUs (AMD EPYC)"}, {"method": "HSE06+D3", "program": "our DFT code", "structure_from": "HSE06+D3", "calculation": "the dielectric response", "qualified_as": {"refractive index": "of the electrons alone, at long wavelengths", "birefringence": "of the electrons alone, at long wavelengths; in size"}, "caution": "Some of these results are doubtful; see the notes after them.", "values": {"static permittivity": 7.06, "electronic permittivity": 2.9, "refractive index": 1.7, "birefringence": 0.314}, "details": {"static permittivity": "a mean over directions, with 8.15 along a, 5.29 across it in the plane of a and b, and 7.74 normal to that of the calculated P2_1/m cell", "electronic permittivity": "a mean over directions, with 3.28 along a, 2.32 across it in the plane of a and b, and 3.11 normal to that of the calculated P2_1/m cell", "refractive index": "a mean over directions, with 1.81 along a, 1.52 across it in the plane of a and b, and 1.76 normal to that of the calculated P2_1/m cell"}, "vCPU_hours": 5.9, "longest_run": "Our DFT code, HSE06+D3 DFPT Γ-point phonons with their ground state (14 atoms, 18 k-points): 12 min on 16 vCPUs (Intel Xeon)"}, {"method": "HSEsol", "program": "our DFT code", "structure_from": "HSEsol", "calculation": "the dielectric response", "qualified_as": {"refractive index": "of the electrons alone, at long wavelengths", "birefringence": "of the electrons alone, at long wavelengths; in size"}, "caution": "Some of these results are doubtful; see the notes after them.", "values": {"static permittivity": 7.04, "electronic permittivity": 2.95, "refractive index": 1.72, "birefringence": 0.318}, "details": {"static permittivity": "a mean over directions, with 8.12 along a, 5.31 across it in the plane of a and b, and 7.68 normal to that of the calculated P2_1/m cell", "electronic permittivity": "a mean over directions, with 3.34 along a, 2.36 across it in the plane of a and b, and 3.17 normal to that of the calculated P2_1/m cell", "refractive index": "a mean over directions, with 1.83 along a, 1.54 across it in the plane of a and b, and 1.78 normal to that of the calculated P2_1/m cell"}, "vCPU_hours": 6.4, "longest_run": "Our DFT code, HSEsol DFPT Γ-point phonons with their ground state (14 atoms, 18 k-points): 16 min on 16 vCPUs (AMD EPYC)"}, {"method": "PBE0", "program": "our DFT code", "structure_from": "PBE0", "calculation": "the dielectric response", "qualified_as": {"refractive index": "of the electrons alone, at long wavelengths", "birefringence": "of the electrons alone, at long wavelengths; in size"}, "caution": "Some of these results are doubtful; see the notes after them.", "values": {"static permittivity": 7.49, "electronic permittivity": 2.83, "refractive index": 1.68, "birefringence": 0.307}, "details": {"static permittivity": "a mean over directions, with 8.61 along a, 5.64 across it in the plane of a and b, and 8.23 normal to that of the calculated P2_1/m cell", "electronic permittivity": "a mean over directions, with 3.2 along a, 2.28 across it in the plane of a and b, and 3.03 normal to that of the calculated P2_1/m cell", "refractive index": "a mean over directions, with 1.79 along a, 1.51 across it in the plane of a and b, and 1.74 normal to that of the calculated P2_1/m cell"}, "vCPU_hours": 7.3, "longest_run": "Our DFT code, PBE0 DFPT Γ-point phonons with their ground state (14 atoms, 18 k-points): 16 min on 16 vCPUs (Intel Xeon)"}, {"method": "r²SCAN0", "program": "our DFT code", "structure_from": "r²SCAN0", "calculation": "the dielectric response", "qualified_as": {"refractive index": "of the electrons alone, at long wavelengths", "birefringence": "of the electrons alone, at long wavelengths; in size"}, "caution": "Some of these results are doubtful; see the notes after them.", "values": {"static permittivity": 6.78, "electronic permittivity": 2.82, "refractive index": 1.68, "birefringence": 0.299}, "details": {"static permittivity": "a mean over directions, with 7.74 along a, 5.14 across it in the plane of a and b, and 7.45 normal to that of the calculated P2_1/m cell", "electronic permittivity": "a mean over directions, with 3.17 along a, 2.26 across it in the plane of a and b, and 3.01 normal to that of the calculated P2_1/m cell", "refractive index": "a mean over directions, with 1.78 along a, 1.5 across it in the plane of a and b, and 1.73 normal to that of the calculated P2_1/m cell"}, "vCPU_hours": 4.9, "longest_run": "Our DFT code, r²SCAN0 DFPT Γ-point phonons with their ground state (14 atoms, 18 k-points): 13 min on 16 vCPUs (Intel Xeon)"}, {"method": "r²SCANh", "program": "our DFT code", "structure_from": "r²SCANh", "calculation": "the dielectric response", "qualified_as": {"refractive index": "of the electrons alone, at long wavelengths", "birefringence": "of the electrons alone, at long wavelengths; in size"}, "caution": "Some of these results are doubtful; see the notes after them.", "values": {"static permittivity": 6.85, "electronic permittivity": 2.87, "refractive index": 1.69, "birefringence": 0.304}, "details": {"static permittivity": "a mean over directions, with 7.81 along a, 5.23 across it in the plane of a and b, and 7.52 normal to that of the calculated P2_1/m cell", "electronic permittivity": "a mean over directions, with 3.24 along a, 2.31 across it in the plane of a and b, and 3.07 normal to that of the calculated P2_1/m cell", "refractive index": "a mean over directions, with 1.8 along a, 1.52 across it in the plane of a and b, and 1.75 normal to that of the calculated P2_1/m cell"}, "vCPU_hours": 4.4, "longest_run": "Our DFT code, r²SCANh DFPT Γ-point phonons with their ground state (14 atoms, 18 k-points): 11 min on 16 vCPUs (AMD EPYC)"}]}, "notes_on_the_results": {"notes_on_several_methods": [{"methods": ["HSE06", "HSE06+D3", "HSEsol", "PBE0", "r²SCAN0", "r²SCANh"], "note": "The field's k-mesh was a little too coarse. So the response is corrected by two thirds of the change that r²SCAN shows from that mesh to a converged one, since HSE06's electronic permittivity changed by about that share in our tests."}]}}